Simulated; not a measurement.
{"material": "amorphous Si₀.₉Ba₀.₁O₁.₉ on 4H-SiC", "family": "amorphous insulators on GaN and silicon carbide", "design": {"channel": "4H-SiC", "host": "Si", "guest": "Ba", "share": 0.1, "nitrogen": 0}, "what": "one periodic stack of amorphous Si₀.₉Ba₀.₁O₁.₉ and 4H-SiC(0001), with two interfaces", "formula": "Ba4C120H24O82Si153", "method": "Quenched from the melt with the learned potential PET-MAD, and partly relaxed in r²SCAN with the channel's inner planes held. The barriers use this stack's line-up, HSE06 edges for the channel, and dielectric-dependent PBE0 edges for the vibrating glass. The channel is two mirrored halves, whose backs are capped with hydrogen and face each other across a gap.", "check_against_measurements": {"summary": "Barriers for holes were compared with 18 photoemission values from three groups, mostly of simple oxides on GaN. A change of insulator within one group's values was 0.63 eV off, against 1.03 eV for predicting no change, but among the metal oxides alone it was hardly better than predicting no change. Barriers for electrons failed the same check (1.6 eV off, no better than no change), and oxynitrides, the interface's own dipole and the other properties are unchecked.", "properties": {"barrier for holes": {"bar": "missed, with an error in a change of 0.63 eV, where 0.5 was allowed and predicting no change gives 1.03", "least_change_taken_as_resolved": "0.65 eV"}}, "failed": {"barrier for electrons": "an error in a change of 1.63 eV, against a bar of 0.50 and 1.60 for predicting no change"}}, "known_limit": "Against 12 measured cases on GaN and SiC, ten of this method's conduction edges were within about 0.8 eV, as often high as low. MgO's was about 3 eV too low, and that of an oxide of Al and Ti 1.5 eV too high. So a change in the barrier for electrons between insulators was no better than predicting none.", "caveats": ["By our own rule, a cell is partly crystallised if its cations' strongest Bragg peak is over half a perfect crystal's. Glassy ones have 0.15 to 0.4 of it, and some lie between.", "The hybrid's gaps of these glasses can miss those of real films by about 2 eV either way. Silica's is 9.9 eV against a measured 8.9 (Afanas'ev and Stesmans, 2000), and MgO's barriers on GaN are 2.3 eV for holes and 0.1 for electrons, against a measured 1.2 and 2.8 (Supardan and colleagues, 2019)."], "against_photoemission": "This very pair wasn't compared. In the check's SiO₂ on 4H-SiC, the insulator's conduction edge over the channel's valence edge is 0.13 eV above one group's measured value, and the barrier for holes is 0.88 eV above one group's measured value. This design may miss by another amount.", "quench_ps": 13.8, "partly_crystallised": false, "strongest_bragg_peak_of_the_cations": 0.219, "barriers_ev": {"electrons": 3.235, "holes": 1.906}, "r2scan_gap_at_one_k_point_ev": 0.085, "largest_force_left_ev_angstrom": 0.072, "structure_from_learned_potential": {"lattice_angstrom": [[9.228, 5.328, 0.0], [-9.228, 5.328, 0.0], [0.0, 0.0, 47.856]], "sites_fractional": [["Si", 0.008, 0.5097, 0.5739], ["Si", 0.17, 0.8389, 0.5722], ["Si", 0.0023, 0.0138, 0.5748], ["Si", 0.1725, 0.3383, 0.5734], ["Si", 0.3367, 0.6737, 0.5724], ["Si", 0.3372, 0.1713, 0.5737], ["Si", 0.5068, 0.5082, 0.5734], ["Si", 0.6701, 0.8352, 0.5735], ["Si", 0.5093, 0.0116, 0.5739], ["Si", 0.6706, 0.3402, 0.5714], ["Si", 0.8351, 0.6735, 0.5733], ["Si", 0.8347, 0.1731, 0.5712], ["C", 0.17, 0.6723, 0.5586], ["C", 0.3387, 0.0051, 0.5605], ["C", 0.1705, 0.1716, 0.5599], ["C", 0.3377, 0.5058, 0.5606], ["C", 0.505, 0.8408, 0.5609], ["C", 0.5022, 0.339, 0.56], ["C", 0.6702, 0.6714, 0.5585], ["C", 0.8345, 0.0045, 0.56], ["C", 0.6695, 0.1732, 0.5579], ["C", 0.8399, 0.5079, 0.5604], ["C", 0.0028, 0.843, 0.5614], ["C", 0.0054, 0.3405, 0.5605], ["Si", 0.1669, 0.6672, 0.5198], ["Si", 0.3346, 0.0009, 0.5205], ["Si", 0.1671, 0.1671, 0.5204], ["Si", 0.334, 0.5008, 0.5205], ["Si", 0.501, 0.8349, 0.5206], ["Si", 0.4999, 0.3343, 0.5203], ["Si", 0.6671, 0.6672, 0.5199], ["Si", 0.8334, 0.0002, 0.5203], ["Si", 0.6666, 0.1672, 0.5194], ["Si", 0.8348, 0.5016, 0.5204], ["Si", 0.0001, 0.8354, 0.5208], ["Si", 0.0011, 0.335, 0.5204], ["C", 0.1667, 0.5, 0.507], ["C", 0.3333, 0.8333, 0.507], ["C", 0.1667, 1.0, 0.507], ["C", 0.3333, 0.3333, 0.507], ["C", 0.5, 0.6667, 0.507], ["C", 0.5, 0.1667, 0.507], ["C", 0.6667, 0.5, 0.507], ["C", 0.8333, 0.8333, 0.507], ["C", 0.6667, 1.0, 0.507], ["C", 0.8333, 0.3333, 0.507], ["C", 0.0, 0.6667, 0.507], ["C", 0.0, 0.1667, 0.507], ["Si", 0.1667, 0.5, 0.4674], ["Si", 0.3333, 0.8333, 0.4674], ["Si", 0.1667, 1.0, 0.4674], ["Si", 0.3333, 0.3333, 0.4674], ["Si", 0.5, 0.6667, 0.4674], ["Si", 0.5, 0.1667, 0.4674], ["Si", 0.6667, 0.5, 0.4674], ["Si", 0.8333, 0.8333, 0.4674], ["Si", 0.6667, 1.0, 0.4674], ["Si", 0.8333, 0.3333, 0.4674], ["Si", 0.0, 0.6667, 0.4674], ["Si", 0.0, 0.1667, 0.4674], ["C", 0.1667, 0.6667, 0.4542], ["C", 0.3333, 0.0, 0.4542], ["C", 0.1667, 0.1667, 0.4542], ["C", 0.3333, 0.5, 0.4542], ["C", 0.5, 0.8333, 0.4542], ["C", 0.5, 0.3333, 0.4542], ["C", 0.6667, 0.6667, 0.4542], ["C", 0.8333, 0.0, 0.4542], ["C", 0.6667, 0.1667, 0.4542], ["C", 0.8333, 0.5, 0.4542], ["C", 0.0, 0.8333, 0.4542], ["C", 0.0, 0.3333, 0.4542], ["Si", 0.1667, 0.6667, 0.4148], ["Si", 0.3333, 0.0, 0.4148], ["Si", 0.1667, 0.1667, 0.4148], ["Si", 0.3333, 0.5, 0.4148], ["Si", 0.5, 0.8333, 0.4148], ["Si", 0.5, 0.3333, 0.4148], ["Si", 0.6667, 0.6667, 0.4148], ["Si", 0.8333, 0.0, 0.4148], ["Si", 0.6667, 0.1667, 0.4148], ["Si", 0.8333, 0.5, 0.4148], ["Si", 0.0, 0.8333, 0.4148], ["Si", 0.0, 0.3333, 0.4148], ["C", 1.0, 0.5, 0.4018], ["C", 0.1667, 0.8333, 0.4018], ["C", 0.0, 0.0, 0.4018], ["C", 0.1667, 0.3333, 0.4018], ["C", 0.3333, 0.6667, 0.4018], ["C", 0.3333, 0.1667, 0.4018], ["C", 0.5, 0.5, 0.4018], ["C", 0.6667, 0.8333, 0.4018], ["C", 0.5, 1.0, 0.4018], ["C", 0.6667, 0.3333, 0.4018], ["C", 0.8333, 0.6667, 0.4018], ["C", 0.8333, 0.1667, 0.4018], ["Si", 1.0, 0.5, 0.3622], ["Si", 0.1667, 0.8333, 0.3622], ["Si", 0.0, 0.0, 0.3622], ["Si", 0.1667, 0.3333, 0.3622], ["Si", 0.3333, 0.6667, 0.3622], ["Si", 0.3333, 0.1667, 0.3622], ["Si", 0.5, 0.5, 0.3622], ["Si", 0.6667, 0.8333, 0.3622], ["Si", 0.5, 1.0, 0.3622], ["Si", 0.6667, 0.3333, 0.3622], ["Si", 0.8333, 0.6667, 0.3622], ["Si", 0.8333, 0.1667, 0.3622], ["C", 0.1667, 0.6667, 0.349], ["C", 0.3333, 0.0, 0.349], ["C", 0.1667, 0.1667, 0.349], ["C", 0.3333, 0.5, 0.349], ["C", 0.5, 0.8333, 0.349], ["C", 0.5, 0.3333, 0.349], ["C", 0.6667, 0.6667, 0.349], ["C", 0.8333, 0.0, 0.349], ["C", 0.6667, 0.1667, 0.349], ["C", 0.8333, 0.5, 0.349], ["C", 0.0, 0.8333, 0.349], ["C", 0.0, 0.3333, 0.349], ["H", 0.1667, 0.6667, 0.3267], ["H", 0.3333, 0.0, 0.3267], ["H", 0.1667, 0.1667, 0.3267], ["H", 0.3333, 0.5, 0.3267], ["H", 0.5, 0.8333, 0.3267], ["H", 0.5, 0.3333, 0.3267], ["H", 0.6667, 0.6667, 0.3267], ["H", 0.8333, 0.0, 0.3267], ["H", 0.6667, 0.1667, 0.3267], ["H", 0.8333, 0.5, 0.3267], ["H", 0.0, 0.8333, 0.3267], ["H", 0.0, 0.3333, 0.3267], ["Si", 0.9967, 0.5005, 0.9994], ["Si", 0.17, 0.8319, 0.9996], ["Si", 0.9967, 0.9983, 0.0067], ["Si", 0.1634, 0.3333, 0.9976], ["Si", 0.332, 0.6669, 0.0018], ["Si", 0.3342, 0.1683, 0.0068], ["Si", 0.4974, 0.5042, 0.0005], ["Si", 0.6628, 0.832, 0.0023], ["Si", 0.504, 0.0018, 0.0013], ["Si", 0.6634, 0.3294, 0.9972], ["Si", 0.8215, 0.6637, 0.9991], ["Si", 0.8328, 0.1683, 0.9975], ["C", 0.1645, 0.6668, 0.0138], ["C", 0.3334, 0.0005, 0.0133], ["C", 0.1648, 0.1657, 0.0133], ["C", 0.3294, 0.4984, 0.0129], ["C", 0.4986, 0.8343, 0.0148], ["C", 0.4988, 0.3363, 0.0127], ["C", 0.663, 0.6662, 0.0152], ["C", 0.8322, 0.0005, 0.0134], ["C", 0.6673, 0.1673, 0.013], ["C", 0.8285, 0.5, 0.0118], ["C", 0.999, 0.8304, 0.0107], ["C", 0.9987, 0.3339, 0.0122], ["Si", 0.1659, 0.6661, 0.0528], ["Si", 0.3338, 0.9997, 0.0535], ["Si", 0.1663, 0.1673, 0.0538], ["Si", 0.3323, 0.5, 0.0524], ["Si", 0.5, 0.8334, 0.0534], ["Si", 0.5008, 0.3345, 0.053], ["Si", 0.6657, 0.6659, 0.0534], ["Si", 0.8329, 0.0006, 0.0533], ["Si", 0.6678, 0.1675, 0.0522], ["Si", 0.8319, 0.4992, 0.0517], ["Si", 0.9994, 0.8315, 0.0527], ["Si", 0.9996, 0.3341, 0.0517], ["C", 0.1667, 0.5, 0.0657], ["C", 0.3333, 0.8333, 0.0657], ["C", 0.1667, 1.0, 0.0657], ["C", 0.3333, 0.3333, 0.0657], ["C", 0.5, 0.6667, 0.0657], ["C", 0.5, 0.1667, 0.0657], ["C", 0.6667, 0.5, 0.0657], ["C", 0.8333, 0.8333, 0.0657], ["C", 0.6667, 1.0, 0.0657], ["C", 0.8333, 0.3333, 0.0657], ["C", 0.0, 0.6667, 0.0657], ["C", 0.0, 0.1667, 0.0657], ["Si", 0.1667, 0.5, 0.1052], ["Si", 0.3333, 0.8333, 0.1052], ["Si", 0.1667, 1.0, 0.1052], ["Si", 0.3333, 0.3333, 0.1052], ["Si", 0.5, 0.6667, 0.1052], ["Si", 0.5, 0.1667, 0.1052], ["Si", 0.6667, 0.5, 0.1052], ["Si", 0.8333, 0.8333, 0.1052], ["Si", 0.6667, 1.0, 0.1052], ["Si", 0.8333, 0.3333, 0.1052], ["Si", 0.0, 0.6667, 0.1052], ["Si", 0.0, 0.1667, 0.1052], ["C", 0.1667, 0.6667, 0.1184], ["C", 0.3333, 0.0, 0.1184], ["C", 0.1667, 0.1667, 0.1184], ["C", 0.3333, 0.5, 0.1184], ["C", 0.5, 0.8333, 0.1184], ["C", 0.5, 0.3333, 0.1184], ["C", 0.6667, 0.6667, 0.1184], ["C", 0.8333, 0.0, 0.1184], ["C", 0.6667, 0.1667, 0.1184], ["C", 0.8333, 0.5, 0.1184], ["C", 0.0, 0.8333, 0.1184], ["C", 0.0, 0.3333, 0.1184], ["Si", 0.1667, 0.6667, 0.1579], ["Si", 0.3333, 0.0, 0.1579], ["Si", 0.1667, 0.1667, 0.1579], ["Si", 0.3333, 0.5, 0.1579], ["Si", 0.5, 0.8333, 0.1579], ["Si", 0.5, 0.3333, 0.1579], ["Si", 0.6667, 0.6667, 0.1579], ["Si", 0.8333, 0.0, 0.1579], ["Si", 0.6667, 0.1667, 0.1579], ["Si", 0.8333, 0.5, 0.1579], ["Si", 0.0, 0.8333, 0.1579], ["Si", 0.0, 0.3333, 0.1579], ["C", 1.0, 0.5, 0.1709], ["C", 0.1667, 0.8333, 0.1709], ["C", 0.0, 0.0, 0.1709], ["C", 0.1667, 0.3333, 0.1709], ["C", 0.3333, 0.6667, 0.1709], ["C", 0.3333, 0.1667, 0.1709], ["C", 0.5, 0.5, 0.1709], ["C", 0.6667, 0.8333, 0.1709], ["C", 0.5, 1.0, 0.1709], ["C", 0.6667, 0.3333, 0.1709], ["C", 0.8333, 0.6667, 0.1709], ["C", 0.8333, 0.1667, 0.1709], ["Si", 1.0, 0.5, 0.2105], ["Si", 0.1667, 0.8333, 0.2105], ["Si", 0.0, 0.0, 0.2105], ["Si", 0.1667, 0.3333, 0.2105], ["Si", 0.3333, 0.6667, 0.2105], ["Si", 0.3333, 0.1667, 0.2105], ["Si", 0.5, 0.5, 0.2105], ["Si", 0.6667, 0.8333, 0.2105], ["Si", 0.5, 1.0, 0.2105], ["Si", 0.6667, 0.3333, 0.2105], ["Si", 0.8333, 0.6667, 0.2105], ["Si", 0.8333, 0.1667, 0.2105], ["C", 0.1667, 0.6667, 0.2236], ["C", 0.3333, 0.0, 0.2236], ["C", 0.1667, 0.1667, 0.2236], ["C", 0.3333, 0.5, 0.2236], ["C", 0.5, 0.8333, 0.2236], ["C", 0.5, 0.3333, 0.2236], ["C", 0.6667, 0.6667, 0.2236], ["C", 0.8333, 0.0, 0.2236], ["C", 0.6667, 0.1667, 0.2236], ["C", 0.8333, 0.5, 0.2236], ["C", 0.0, 0.8333, 0.2236], ["C", 0.0, 0.3333, 0.2236], ["H", 0.1667, 0.6667, 0.246], ["H", 0.3333, 0.0, 0.246], ["H", 0.1667, 0.1667, 0.246], ["H", 0.3333, 0.5, 0.246], ["H", 0.5, 0.8333, 0.246], ["H", 0.5, 0.3333, 0.246], ["H", 0.6667, 0.6667, 0.246], ["H", 0.8333, 0.0, 0.246], ["H", 0.6667, 0.1667, 0.246], ["H", 0.8333, 0.5, 0.246], ["H", 0.0, 0.8333, 0.246], ["H", 0.0, 0.3333, 0.246], ["O", 0.8265, 0.1494, 0.9649], ["Si", 0.3453, 0.8311, 0.9541], ["O", 0.1766, 0.1481, 0.6494], ["O", 0.7872, 0.0677, 0.6744], ["O", 0.5284, 0.5289, 0.6073], ["O", 0.2952, 0.5823, 0.835], ["O", 0.9011, 0.2185, 0.7728], ["O", 0.6558, 0.8202, 0.9686], ["O", 0.829, 0.6752, 0.8307], ["O", 0.5315, 0.0857, 0.8463], ["O", 0.4322, 0.2144, 0.7743], ["O", 0.7407, 0.9827, 0.9061], ["Si", 0.9425, 0.6196, 0.8235], ["Si", 0.9826, 0.5145, 0.932], ["O", 0.3079, 0.3723, 0.8632], ["O", 0.4109, 0.239, 0.8343], ["O", 0.8174, 0.227, 0.8466], ["O", 0.6906, 0.7726, 0.8671], ["Ba", 0.5255, 0.4429, 0.6996], ["Si", 0.6069, 0.2932, 0.777], ["O", 0.3146, 0.3891, 0.8077], ["Si", 0.339, 0.8827, 0.6659], ["O", 0.676, 0.3303, 0.6053], ["Si", 0.7294, 0.1003, 0.7716], ["O", 0.4822, 0.979, 0.9673], ["O", 0.7038, 0.955, 0.7554], ["Si", 0.9957, 0.9017, 0.7578], ["Si", 0.9913, 0.5108, 0.7102], ["Ba", 0.966, 0.8114, 0.6661], ["O", 0.8979, 0.5087, 0.7385], ["Si", 0.4322, 0.0355, 0.7179], ["O", 0.9277, 0.5428, 0.7941], ["Si", 0.3319, 0.0366, 0.771], ["O", 0.1671, 0.9602, 0.7594], ["O", 0.322, 0.6796, 0.6066], ["O", 0.3351, 0.9952, 0.8043], ["O", 0.4283, 0.18, 0.7164], ["O", 0.2706, 0.7704, 0.8718], ["O", 0.9907, 0.632, 0.6914], ["Si", 0.6269, 0.9606, 0.6865], ["O", 0.9026, 0.6061, 0.9251], ["O", 0.6918, 0.6767, 0.6543], ["O", 0.4641, 0.301, 0.6557], ["O", 0.3396, 0.5954, 0.8915], ["Ba", 0.6481, 0.159, 0.9224], ["O", 0.4954, 0.8874, 0.6641], ["O", 0.3869, 0.8441, 0.9214], ["O", 0.8817, 0.8379, 0.9084], ["O", 0.9156, 0.3521, 0.6933], ["O", 0.9236, 0.114, 0.7247], ["Si", 0.6751, 0.1643, 0.8263], ["Si", 0.7036, 0.6379, 0.8537], ["O", 0.9067, 0.3573, 0.9195], ["Si", 0.2594, 0.4937, 0.8645], ["O", 0.3102, 0.8973, 0.6987], ["O", 0.405, 0.9719, 0.7506], ["Si", 0.3841, 0.0784, 0.8338], ["Si", 0.7275, 0.832, 0.8995], ["O", 0.3232, 0.009, 0.6506], ["O", 0.168, 0.8205, 0.6063], ["O", 0.8211, 0.1802, 0.6051], ["Si", 0.1836, 0.686, 0.6193], ["Si", 0.2846, 0.7055, 0.9008], ["O", 0.0361, 0.5384, 0.6086], ["Si", 0.0054, 0.1803, 0.7546], ["O", 0.7936, 0.6799, 0.966], ["Si", 0.6884, 0.1969, 0.6186], ["O", 0.818, 0.6757, 0.6074], ["Si", 0.869, 0.2398, 0.6676], ["Si", 0.792, 0.9453, 0.7279], ["O", 0.3355, 0.1659, 0.6072], ["Si", 0.67, 0.6694, 0.6219], ["Si", 0.1651, 0.8225, 0.8587], ["O", 0.5555, 0.5211, 0.8396], ["O", 0.753, 0.5817, 0.8813], ["O", 0.0401, 0.7715, 0.8815], ["O", 0.932, 0.5033, 0.8468], ["O", 0.5411, 0.0461, 0.6081], ["O", 0.5133, 0.5296, 0.9667], ["O", 0.0828, 0.4006, 0.8701], ["O", 0.0605, 0.381, 0.816], ["O", 0.5872, 0.0495, 0.7085], ["Si", 0.972, 0.3763, 0.8438], ["O", 0.2153, 0.7281, 0.652], ["O", 0.2502, 0.5571, 0.7764], ["Si", 0.3987, 0.3801, 0.8349], ["O", 0.2023, 0.8383, 0.9657], ["O", 0.3956, 0.5402, 0.7298], ["O", 0.1475, 0.6185, 0.9208], ["O", 0.3384, 0.6886, 0.9679], ["O", 0.893, 0.8672, 0.7296], ["O", 0.674, 0.0519, 0.8038], ["Si", 0.6468, 0.678, 0.9533], ["Si", 0.084, 0.194, 0.6291], ["O", 0.6632, 0.1989, 0.7602], ["O", 0.1747, 0.3287, 0.6075], ["O", 0.1619, 0.3161, 0.7509], ["O", 0.6605, 0.2902, 0.8096], ["O", 0.6426, 0.3121, 0.9647], ["O", 0.0014, 0.5158, 0.9661], ["O", 0.9109, 0.7391, 0.7706], ["O", 0.7383, 0.2452, 0.6503], ["O", 0.9937, 0.0399, 0.7721], ["O", 0.6208, 0.6948, 0.9211], ["Ba", 0.0088, 0.1884, 0.9222], ["O", 0.103, 0.758, 0.8284], ["Si", 0.23, 0.4817, 0.806], ["Si", 0.8941, 0.6962, 0.8993], ["Si", 0.2459, 0.4934, 0.7432], ["O", 0.2583, 0.9957, 0.8571], ["O", 0.6816, 0.4631, 0.7685], ["O", 0.1658, 0.3089, 0.9654], ["O", 0.1374, 0.5274, 0.7247], ["Si", 0.8587, 0.5679, 0.7656], ["O", 0.9989, 0.0461, 0.6088], ["Si", 0.3385, 0.1657, 0.6417], ["O", 0.6706, 0.8131, 0.6074], ["O", 0.0055, 0.2554, 0.6495], ["O", 0.6703, 0.8563, 0.7046]]}, "structure_after_r2scan": {"lattice_angstrom": [[9.228, 5.328, 0.0], [-9.228, 5.328, 0.0], [0.0, 0.0, 47.856]], "sites_fractional": [["Si", 0.005, 0.5039, 0.5728], ["Si", 0.1676, 0.834, 0.5716], ["Si", 0.0011, 0.0088, 0.5739], ["Si", 0.1702, 0.3334, 0.5732], ["Si", 0.3351, 0.6698, 0.5719], ["Si", 0.3355, 0.1667, 0.5732], ["Si", 0.5051, 0.5041, 0.5729], ["Si", 0.6685, 0.8312, 0.5733], ["Si", 0.5076, 0.0076, 0.5733], ["Si", 0.6696, 0.3365, 0.5713], ["Si", 0.8338, 0.6699, 0.5727], ["Si", 0.8333, 0.1693, 0.5708], ["C", 0.1685, 0.6684, 0.5581], ["C", 0.3367, 0.0009, 0.5602], ["C", 0.1697, 0.1683, 0.5595], ["C", 0.3358, 0.5019, 0.5605], ["C", 0.5037, 0.8372, 0.5607], ["C", 0.501, 0.3352, 0.56], ["C", 0.6688, 0.6681, 0.5582], ["C", 0.833, 0.0009, 0.5598], ["C", 0.6685, 0.1702, 0.5576], ["C", 0.8378, 0.5044, 0.56], ["C", 0.0016, 0.8392, 0.5609], ["C", 0.0039, 0.3361, 0.56], ["Si", 0.1667, 0.6666, 0.5195], ["Si", 0.3342, 0.0001, 0.5204], ["Si", 0.167, 0.1666, 0.5203], ["Si", 0.3336, 0.4999, 0.5205], ["Si", 0.5009, 0.8344, 0.5206], ["Si", 0.4999, 0.3336, 0.5204], ["Si", 0.6669, 0.6668, 0.5198], ["Si", 0.833, 0.9995, 0.5203], ["Si", 0.6664, 0.1668, 0.5193], ["Si", 0.8343, 0.5009, 0.5203], ["Si", 1.0, 0.8348, 0.5206], ["Si", 0.001, 0.3342, 0.5203], ["C", 0.1667, 0.5, 0.507], ["C", 0.3333, 0.8333, 0.507], ["C", 0.1667, 1.0, 0.507], ["C", 0.3333, 0.3333, 0.507], ["C", 0.5, 0.6667, 0.507], ["C", 0.5, 0.1667, 0.507], ["C", 0.6667, 0.5, 0.507], ["C", 0.8333, 0.8333, 0.507], ["C", 0.6667, 1.0, 0.507], ["C", 0.8333, 0.3333, 0.507], ["C", 0.0, 0.6667, 0.507], ["C", 0.0, 0.1667, 0.507], ["Si", 0.1667, 0.5, 0.4674], ["Si", 0.3333, 0.8333, 0.4674], ["Si", 0.1667, 1.0, 0.4674], ["Si", 0.3333, 0.3333, 0.4674], ["Si", 0.5, 0.6667, 0.4674], ["Si", 0.5, 0.1667, 0.4674], ["Si", 0.6667, 0.5, 0.4674], ["Si", 0.8333, 0.8333, 0.4674], ["Si", 0.6667, 1.0, 0.4674], ["Si", 0.8333, 0.3333, 0.4674], ["Si", 0.0, 0.6667, 0.4674], ["Si", 0.0, 0.1667, 0.4674], ["C", 0.1667, 0.6667, 0.4542], ["C", 0.3333, 0.0, 0.4542], ["C", 0.1667, 0.1667, 0.4542], ["C", 0.3333, 0.5, 0.4542], ["C", 0.5, 0.8333, 0.4542], ["C", 0.5, 0.3333, 0.4542], ["C", 0.6667, 0.6667, 0.4542], ["C", 0.8333, 0.0, 0.4542], ["C", 0.6667, 0.1667, 0.4542], ["C", 0.8333, 0.5, 0.4542], ["C", 0.0, 0.8333, 0.4542], ["C", 0.0, 0.3333, 0.4542], ["Si", 0.1667, 0.6667, 0.4148], ["Si", 0.3333, 0.0, 0.4148], ["Si", 0.1667, 0.1667, 0.4148], ["Si", 0.3333, 0.5, 0.4148], ["Si", 0.5, 0.8333, 0.4148], ["Si", 0.5, 0.3333, 0.4148], ["Si", 0.6667, 0.6667, 0.4148], ["Si", 0.8333, 0.0, 0.4148], ["Si", 0.6667, 0.1667, 0.4148], ["Si", 0.8333, 0.5, 0.4148], ["Si", 0.0, 0.8333, 0.4148], ["Si", 0.0, 0.3333, 0.4148], ["C", 1.0, 0.5, 0.4018], ["C", 0.1667, 0.8333, 0.4018], ["C", 0.0, 0.0, 0.4018], ["C", 0.1667, 0.3333, 0.4018], ["C", 0.3333, 0.6667, 0.4018], ["C", 0.3333, 0.1667, 0.4018], ["C", 0.5, 0.5, 0.4018], ["C", 0.6667, 0.8333, 0.4018], ["C", 0.5, 1.0, 0.4018], ["C", 0.6667, 0.3333, 0.4018], ["C", 0.8333, 0.6667, 0.4018], ["C", 0.8333, 0.1667, 0.4018], ["Si", 1.0, 0.5, 0.3622], ["Si", 0.1667, 0.8333, 0.3622], ["Si", 0.0, 0.0, 0.3622], ["Si", 0.1667, 0.3333, 0.3622], ["Si", 0.3333, 0.6667, 0.3622], ["Si", 0.3333, 0.1667, 0.3622], ["Si", 0.5, 0.5, 0.3622], ["Si", 0.6667, 0.8333, 0.3622], ["Si", 0.5, 1.0, 0.3622], ["Si", 0.6667, 0.3333, 0.3622], ["Si", 0.8333, 0.6667, 0.3622], ["Si", 0.8333, 0.1667, 0.3622], ["C", 0.1667, 0.6667, 0.349], ["C", 0.3333, 0.0, 0.349], ["C", 0.1667, 0.1667, 0.349], ["C", 0.3333, 0.5, 0.349], ["C", 0.5, 0.8333, 0.349], ["C", 0.5, 0.3333, 0.349], ["C", 0.6667, 0.6667, 0.349], ["C", 0.8333, 0.0, 0.349], ["C", 0.6667, 0.1667, 0.349], ["C", 0.8333, 0.5, 0.349], ["C", 0.0, 0.8333, 0.349], ["C", 0.0, 0.3333, 0.349], ["H", 0.1667, 0.6667, 0.3267], ["H", 0.3333, 0.0, 0.3267], ["H", 0.1667, 0.1667, 0.3267], ["H", 0.3333, 0.5, 0.3267], ["H", 0.5, 0.8333, 0.3267], ["H", 0.5, 0.3333, 0.3267], ["H", 0.6667, 0.6667, 0.3267], ["H", 0.8333, 0.0, 0.3267], ["H", 0.6667, 0.1667, 0.3267], ["H", 0.8333, 0.5, 0.3267], ["H", 0.0, 0.8333, 0.3267], ["H", 0.0, 0.3333, 0.3267], ["Si", 0.9952, 0.4956, 0.9993], ["Si", 0.1681, 0.8279, 0.999], ["Si", 0.9957, 0.9963, 0.006], ["Si", 0.1624, 0.3292, 0.9973], ["Si", 0.3304, 0.6625, 0.0016], ["Si", 0.3333, 0.166, 0.0065], ["Si", 0.4966, 0.5004, 0.0002], ["Si", 0.6616, 0.829, 0.0016], ["Si", 0.5015, 0.9976, 0.0006], ["Si", 0.662, 0.3255, 0.9966], ["Si", 0.8215, 0.6613, 0.9987], ["Si", 0.8312, 0.1633, 0.9971], ["C", 0.1629, 0.6631, 0.0135], ["C", 0.3318, 0.9973, 0.013], ["C", 0.1643, 0.1631, 0.0133], ["C", 0.3286, 0.4951, 0.0127], ["C", 0.4974, 0.8312, 0.0144], ["C", 0.4989, 0.3338, 0.0126], ["C", 0.6626, 0.6639, 0.0148], ["C", 0.8301, 0.9969, 0.0134], ["C", 0.6656, 0.1635, 0.0125], ["C", 0.8279, 0.4973, 0.0115], ["C", 0.9983, 0.8278, 0.0106], ["C", 0.9974, 0.3299, 0.0121], ["Si", 0.1656, 0.6656, 0.0526], ["Si", 0.3335, 0.9993, 0.0532], ["Si", 0.1662, 0.1667, 0.0537], ["Si", 0.332, 0.4993, 0.0522], ["Si", 0.5001, 0.833, 0.0531], ["Si", 0.5008, 0.334, 0.0528], ["Si", 0.6655, 0.6656, 0.0531], ["Si", 0.8325, 0.9998, 0.0531], ["Si", 0.6675, 0.1667, 0.0518], ["Si", 0.8316, 0.4987, 0.0514], ["Si", 0.9994, 0.8313, 0.0526], ["Si", 0.9994, 0.3332, 0.0516], ["C", 0.1667, 0.5, 0.0657], ["C", 0.3333, 0.8333, 0.0657], ["C", 0.1667, 1.0, 0.0657], ["C", 0.3333, 0.3333, 0.0657], ["C", 0.5, 0.6667, 0.0657], ["C", 0.5, 0.1667, 0.0657], ["C", 0.6667, 0.5, 0.0657], ["C", 0.8333, 0.8333, 0.0657], ["C", 0.6667, 1.0, 0.0657], ["C", 0.8333, 0.3333, 0.0657], ["C", 0.0, 0.6667, 0.0657], ["C", 0.0, 0.1667, 0.0657], ["Si", 0.1667, 0.5, 0.1052], ["Si", 0.3333, 0.8333, 0.1052], ["Si", 0.1667, 1.0, 0.1052], ["Si", 0.3333, 0.3333, 0.1052], ["Si", 0.5, 0.6667, 0.1052], ["Si", 0.5, 0.1667, 0.1052], ["Si", 0.6667, 0.5, 0.1052], ["Si", 0.8333, 0.8333, 0.1052], ["Si", 0.6667, 1.0, 0.1052], ["Si", 0.8333, 0.3333, 0.1052], ["Si", 0.0, 0.6667, 0.1052], ["Si", 0.0, 0.1667, 0.1052], ["C", 0.1667, 0.6667, 0.1184], ["C", 0.3333, 0.0, 0.1184], ["C", 0.1667, 0.1667, 0.1184], ["C", 0.3333, 0.5, 0.1184], ["C", 0.5, 0.8333, 0.1184], ["C", 0.5, 0.3333, 0.1184], ["C", 0.6667, 0.6667, 0.1184], ["C", 0.8333, 0.0, 0.1184], ["C", 0.6667, 0.1667, 0.1184], ["C", 0.8333, 0.5, 0.1184], ["C", 0.0, 0.8333, 0.1184], ["C", 0.0, 0.3333, 0.1184], ["Si", 0.1667, 0.6667, 0.1579], ["Si", 0.3333, 0.0, 0.1579], ["Si", 0.1667, 0.1667, 0.1579], ["Si", 0.3333, 0.5, 0.1579], ["Si", 0.5, 0.8333, 0.1579], ["Si", 0.5, 0.3333, 0.1579], ["Si", 0.6667, 0.6667, 0.1579], ["Si", 0.8333, 0.0, 0.1579], ["Si", 0.6667, 0.1667, 0.1579], ["Si", 0.8333, 0.5, 0.1579], ["Si", 0.0, 0.8333, 0.1579], ["Si", 0.0, 0.3333, 0.1579], ["C", 1.0, 0.5, 0.1709], ["C", 0.1667, 0.8333, 0.1709], ["C", 0.0, 0.0, 0.1709], ["C", 0.1667, 0.3333, 0.1709], ["C", 0.3333, 0.6667, 0.1709], ["C", 0.3333, 0.1667, 0.1709], ["C", 0.5, 0.5, 0.1709], ["C", 0.6667, 0.8333, 0.1709], ["C", 0.5, 1.0, 0.1709], ["C", 0.6667, 0.3333, 0.1709], ["C", 0.8333, 0.6667, 0.1709], ["C", 0.8333, 0.1667, 0.1709], ["Si", 1.0, 0.5, 0.2105], ["Si", 0.1667, 0.8333, 0.2105], ["Si", 0.0, 0.0, 0.2105], ["Si", 0.1667, 0.3333, 0.2105], ["Si", 0.3333, 0.6667, 0.2105], ["Si", 0.3333, 0.1667, 0.2105], ["Si", 0.5, 0.5, 0.2105], ["Si", 0.6667, 0.8333, 0.2105], ["Si", 0.5, 1.0, 0.2105], ["Si", 0.6667, 0.3333, 0.2105], ["Si", 0.8333, 0.6667, 0.2105], ["Si", 0.8333, 0.1667, 0.2105], ["C", 0.1667, 0.6667, 0.2236], ["C", 0.3333, 0.0, 0.2236], ["C", 0.1667, 0.1667, 0.2236], ["C", 0.3333, 0.5, 0.2236], ["C", 0.5, 0.8333, 0.2236], ["C", 0.5, 0.3333, 0.2236], ["C", 0.6667, 0.6667, 0.2236], ["C", 0.8333, 0.0, 0.2236], ["C", 0.6667, 0.1667, 0.2236], ["C", 0.8333, 0.5, 0.2236], ["C", 0.0, 0.8333, 0.2236], ["C", 0.0, 0.3333, 0.2236], ["H", 0.1667, 0.6667, 0.246], ["H", 0.3333, 0.0, 0.246], ["H", 0.1667, 0.1667, 0.246], ["H", 0.3333, 0.5, 0.246], ["H", 0.5, 0.8333, 0.246], ["H", 0.5, 0.3333, 0.246], ["H", 0.6667, 0.6667, 0.246], ["H", 0.8333, 0.0, 0.246], ["H", 0.6667, 0.1667, 0.246], ["H", 0.8333, 0.5, 0.246], ["H", 0.0, 0.8333, 0.246], ["H", 0.0, 0.3333, 0.246], ["O", 0.8241, 0.1396, 0.9645], ["Si", 0.3401, 0.8201, 0.9535], ["O", 0.1773, 0.1378, 0.6487], ["O", 0.7715, 0.0378, 0.6716], ["O", 0.5271, 0.5233, 0.6067], ["O", 0.2743, 0.54, 0.8355], ["O", 0.8858, 0.1782, 0.7702], ["O", 0.6524, 0.8138, 0.9678], ["O", 0.8162, 0.6371, 0.8308], ["O", 0.5098, 0.0367, 0.8441], ["O", 0.4154, 0.1742, 0.7727], ["O", 0.744, 0.9668, 0.9036], ["Si", 0.9262, 0.5764, 0.8241], ["Si", 0.975, 0.4946, 0.9323], ["O", 0.2978, 0.3381, 0.8642], ["O", 0.4023, 0.2042, 0.8347], ["O", 0.7983, 0.1802, 0.8454], ["O", 0.6828, 0.7459, 0.8659], ["Ba", 0.52, 0.4177, 0.6994], ["Si", 0.5899, 0.2504, 0.776], ["O", 0.2978, 0.347, 0.8087], ["Si", 0.3293, 0.8612, 0.6648], ["O", 0.6775, 0.3252, 0.6052], ["Si", 0.7142, 0.06, 0.77], ["O", 0.4768, 0.9698, 0.9664], ["O", 0.6877, 0.9159, 0.7532], ["Si", 0.9773, 0.8581, 0.7567], ["Si", 0.9805, 0.4743, 0.7109], ["Ba", 0.9595, 0.7767, 0.6659], ["O", 0.8866, 0.4718, 0.7389], ["Si", 0.4218, 0.0036, 0.7172], ["O", 0.9092, 0.5008, 0.7944], ["Si", 0.3126, 0.9963, 0.7699], ["O", 0.1494, 0.9175, 0.757], ["O", 0.3176, 0.6736, 0.6059], ["O", 0.3131, 0.9575, 0.8031], ["O", 0.4214, 0.1505, 0.7152], ["O", 0.2646, 0.7428, 0.8714], ["O", 0.9798, 0.593, 0.6913], ["Si", 0.6146, 0.9291, 0.6846], ["O", 0.8884, 0.5794, 0.9254], ["O", 0.6887, 0.6632, 0.6539], ["O", 0.4668, 0.2777, 0.6551], ["O", 0.3197, 0.5597, 0.892], ["Ba", 0.6467, 0.1407, 0.9234], ["O", 0.4823, 0.8599, 0.6623], ["O", 0.3798, 0.8231, 0.9208], ["O", 0.8775, 0.8136, 0.9062], ["O", 0.9035, 0.3148, 0.6946], ["O", 0.9113, 0.0711, 0.7226], ["Si", 0.6561, 0.1175, 0.8251], ["Si", 0.6907, 0.6062, 0.8535], ["O", 0.9044, 0.3389, 0.9192], ["Si", 0.242, 0.4545, 0.8652], ["O", 0.2976, 0.8719, 0.6974], ["O", 0.3891, 0.9353, 0.7493], ["Si", 0.3659, 0.0398, 0.8328], ["Si", 0.7256, 0.813, 0.898], ["O", 0.3159, 0.9886, 0.6492], ["O", 0.1607, 0.8089, 0.6056], ["O", 0.8191, 0.1755, 0.6046], ["Si", 0.1758, 0.6737, 0.6183], ["Si", 0.276, 0.68, 0.9009], ["O", 0.031, 0.5269, 0.6073], ["Si", 0.9909, 0.1388, 0.7528], ["O", 0.7947, 0.6778, 0.9654], ["Si", 0.6862, 0.1898, 0.6185], ["O", 0.8165, 0.6712, 0.6067], ["Si", 0.8585, 0.2124, 0.6675], ["Si", 0.7767, 0.9043, 0.7262], ["O", 0.3338, 0.1565, 0.6067], ["Si", 0.6684, 0.6631, 0.6214], ["Si", 0.151, 0.7839, 0.858], ["O", 0.5424, 0.4888, 0.8392], ["O", 0.7375, 0.5507, 0.8815], ["O", 0.0243, 0.7279, 0.8804], ["O", 0.9116, 0.4565, 0.8469], ["O", 0.5393, 0.0411, 0.6075], ["O", 0.5125, 0.5231, 0.9664], ["O", 0.0649, 0.3543, 0.8699], ["O", 0.041, 0.3365, 0.8158], ["O", 0.5746, 0.0154, 0.7072], ["Si", 0.9527, 0.3301, 0.8437], ["O", 0.2007, 0.7091, 0.6512], ["O", 0.2326, 0.511, 0.7768], ["Si", 0.3868, 0.3439, 0.8357], ["O", 0.1988, 0.8313, 0.9648], ["O", 0.3839, 0.5029, 0.7304], ["O", 0.1374, 0.6016, 0.9205], ["O", 0.3339, 0.6792, 0.9676], ["O", 0.8734, 0.8218, 0.7284], ["O", 0.6593, 0.0093, 0.802], ["Si", 0.6455, 0.6714, 0.953], ["Si", 0.0819, 0.182, 0.6286], ["O", 0.6466, 0.1577, 0.7587], ["O", 0.1697, 0.3191, 0.6073], ["O", 0.1475, 0.274, 0.7491], ["O", 0.6426, 0.2439, 0.8084], ["O", 0.6415, 0.3057, 0.9642], ["O", 0.9982, 0.5016, 0.966], ["O", 0.8935, 0.6974, 0.7701], ["O", 0.735, 0.2311, 0.6504], ["O", 0.9775, 0.9982, 0.7703], ["O", 0.6182, 0.6826, 0.9205], ["Ba", 0.0094, 0.1734, 0.9219], ["O", 0.0894, 0.7113, 0.8281], ["Si", 0.2117, 0.4381, 0.8066], ["Si", 0.8812, 0.6656, 0.8989], ["Si", 0.2324, 0.4531, 0.7436], ["O", 0.2361, 0.9571, 0.8553], ["O", 0.6655, 0.4205, 0.7677], ["O", 0.1644, 0.3009, 0.965], ["O", 0.1279, 0.4915, 0.7249], ["Si", 0.8426, 0.5263, 0.7659], ["O", 0.9981, 0.0374, 0.6079], ["Si", 0.3344, 0.1473, 0.6409], ["O", 0.6681, 0.8064, 0.6071], ["O", 0.9973, 0.2341, 0.6495], ["O", 0.6581, 0.8229, 0.7019]]}, "definitions": "The barrier for holes is the channel's valence edge less the insulator's, and that for electrons is the insulator's conduction edge less the channel's. By our own rule, the glass's valence edge passes over one filled level for every 20 anions, which in oxides usually puts it 0.2 to 0.7 eV under the highest, and with nitrogen can put it further. Its conduction edge passes over up to as many empty levels that are spread over fewer than ten atoms.", "run_times": ["r²SCAN and HSE06 on the channel's crystal (8 atoms): 8 s on 16 vCPUs (Intel Xeon).", "melt, quench and vibrations of the glass with PET-MAD, 6 runs (113 atoms): 2,093 to 2,197 s each on 4 vCPUs (AMD EPYC).", "r²SCAN relaxation of the glass in the DFT code, 6 runs (113 atoms): 228 to 357 s each on 16 vCPUs (AMD EPYC, Intel Xeon).", "levels of the glass in the DFT code, once with HSE06 and twice with dielectric-dependent PBE0, 6 runs (113 atoms): 229 to 503 s each on 16 vCPUs (AMD EPYC, Intel Xeon).", "melt and quench of the insulator on the channel with PET-MAD, 10 runs (287 atoms): 700 to 5,873 s each on 16 vCPUs (AMD EPYC, Intel Xeon).", "r²SCAN relaxation of the stack in the DFT code, 10 runs (383 atoms): 205 to 491 s each on 16 vCPUs (Intel Xeon)."]}